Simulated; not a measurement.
{"material": "BaZr₀.₇₅Hf₀.₂₅O₃/BaSnO₃ on BaZr₀.₇₅Hf₀.₂₅O₃(001)", "family": "junctions of perovskite oxides", "design": {"substrate": "BaZr0.75Hf0.25O3", "face": "001", "first": "BaZr0.75Hf0.25O3", "second": "BaSnO3"}, "junction": "BaZr₀.₇₅Hf₀.₂₅O₃/BaSnO₃ on BaZr₀.₇₅Hf₀.₂₅O₃(001)", "structure": "perovskite", "substrate": "BaZr₀.₇₅Hf₀.₂₅O₃", "face": "(001)", "method": {"program": "dft", "version": "0.2.0 for most permittivities and relaxations of superlattices", "settings": "PAW at 520 eV. Each layer is relaxed in r²SCAN as a strained bulk crystal. Its band edges are those of a dielectric-dependent hybrid, which is PBE0 with its share of exact exchange set once to the inverse of the layer's electronic permittivity in r²SCAN. r²SCAN adds the shifts from a finer k-mesh and from spin–orbit coupling. The potentials at the atoms of an r²SCAN superlattice line up the two layers, whose middles are held while the interfaces relax, and the barriers are the mean of its two interfaces'."}, "check_against_measurements": {"summary": "The barrier for holes was compared with five measured junctions (Schafranek et al., 2011; Treske et al., 2015; Baniecki et al., 2017; Kim et al., 2019; Hoffmann et al., 2026), which are too few for a verdict. Two of the five are photoemission values that their authors think 0.3 and 0.4 eV too small, and two more junctions were left out since laboratories disagree. Its mean error was 0.58 eV in a value, more than the measured values' mean size of 0.34 eV, and 0.43 eV in a change between two junctions, which beats predicting no change (0.73 eV) only through one of the five. Two barriers calculated as 1.1 eV were measured as 0.16 and 0.30 eV, and one calculated as −0.54 eV as 0.15 eV. HSE06, which hadn't been chosen beforehand, did better on the same five, with 0.37 eV in a value and 0.16 eV in a change. The barrier for electrons did worse than predicting no change, with a mean error of 1.2 eV on six junctions, whose values were derived from valence offsets and gaps, or from tunnelling fits that their authors call underestimates (Kim et al., 2017 and 2019; Cho et al., 2021). Alloys and the gaps are unchecked.", "properties": {"barrier for holes": {"bar": "missed, with too few cases, an error in a change of 0.43 eV, against a bar of 0.35 and 0.73 for predicting no change, and an error in a value of 0.58 eV, against a bar of 0.17", "least_change_taken_as_resolved": "0.75 eV"}}, "failed": {"barrier for electrons": "an error in a change of 0.83 eV, against a bar of 0.13 and 0.27 for predicting no change"}}, "warnings": "An alloy is one small ordered cell, the interfaces are undoped, and the atoms don't vibrate. Whether a layer could be grown, or would relax its strain, separate or take another structure, is untested. Each bulk layer keeps a centre of inversion, so a ferroelectric is calculated unpolarised. The superlattice's free planes can polarise. In five junctions with a titanate, barring their moves in the plane changed the r²SCAN line-up by up to 0.05 eV. Relaxed in the DFT code's r²SCAN, eleven alloys' lattice constants lay from 0.1% below to 0.8% above the interpolated ones, so an alloy's strains can be out by that much. Two B cations in equal amounts are in rock-salt order, whose gap may be far from a random alloy's. The layers share an AO plane at one interface and a BO₂ plane at the other, and the barriers are the mean of the two. Those planes leave no charge even where the cations' valences differ, so any electron gas is left out.", "definitions": "The barrier for electrons is the second layer's conduction edge less the first's, and that for holes is the first's valence edge less the second's. Of the four methods, the last is the result, and the only one that the check against measurements speaks of. The substrate only sets the lattice in the plane. Strain is positive under tension, against a lattice that in an alloy is interpolated linearly between calculated ones.", "barriers_from_the_first_layer_into_the_second_eV": {"r²SCAN": {"electrons": -2.52, "holes": -0.015}, "HSE06": {"electrons": -2.664, "holes": 0.096}, "dielectric-dependent hybrid": {"electrons": -2.708, "holes": 0.083}, "that hybrid with spin–orbit coupling": {"electrons": -2.674, "holes": 0.084}}, "calculated_alignment": "between straddling and staggered, as one barrier is under 0.1 eV", "layers": [{"material": "BaZr₀.₇₅Hf₀.₂₅O₃", "is_an_ordered_model_of_an_alloy": true, "strains_along_the_cell_vectors_in_the_plane_percent": [0.0, 0.0], "principal_strains_in_the_plane_percent": [-0.0, -0.0], "strain_along_the_growth_percent": 0.0, "mean_bonds_A": {"Zr–O": 2.102, "Hf–O": 2.09}, "mean_B_O_B_angles_degrees": {"in the plane": 179.9, "across the plane": 180.0}, "electronic_permittivity_r2scan": 4.45, "share_of_exact_exchange": 0.225, "orbitals_of_the_edges_r2scan": {"valence": {"O 2p": 1.0}, "conduction": {"Zr 4d": 0.892, "Hf 5d": 0.107}}, "gap_eV": {"r²SCAN": 3.808, "HSE06": 4.774, "dielectric-dependent hybrid": 5.296, "that hybrid with spin–orbit coupling": 5.263}, "structure_before_relaxing_A": {"symbols": ["O", "O", "O", "O", "O", "O", "O", "O", "O", "O", "O", "O", "Zr", "Zr", "Zr", "Hf", "Ba", "Ba", "Ba", "Ba"], "cell": [[5.937, 0.0, 0.0], [0.0, 5.937, 0.0], [0.0, 0.0, 8.396]], "positions": [[1.335825, 1.632675, -0.209905], [4.304325, 1.335825, 0.209905], [1.632675, 4.601175, -0.209905], [4.601175, 4.304325, 0.209905], [0.296843, 0.0, 2.099], [2.671657, 2.9685, 2.099], [1.335825, 1.632675, 4.407905], [4.304325, 1.335825, 3.988095], [1.632675, 4.601175, 4.407905], [4.601175, 4.304325, 3.988095], [-0.296843, 0.0, 6.297], [3.265343, 2.9685, 6.297], [0.0, 0.0, 0.0], [2.9685, 2.9685, 0.0], [0.0, 0.0, 4.198], [2.9685, 2.9685, 4.198], [2.9685, 0.0, 2.099], [0.0, 2.9685, 2.099], [2.9685, 0.0, 6.297], [0.0, 2.9685, 6.297]]}, "structure_after_relaxing_A": {"symbols": ["O", "O", "O", "O", "O", "O", "O", "O", "O", "O", "O", "O", "Zr", "Zr", "Zr", "Hf", "Ba", "Ba", "Ba", "Ba"], "cell": [[5.937, 0.0, 0.0], [0.0, 5.937, 0.0], [2e-06, 9e-06, 8.39617]], "positions": [[1.486114, 1.482919, 8.396995], [4.454041, 1.486109, 0.000347], [1.482961, 4.4509, 8.395823], [4.450888, 4.454089, -0.000825], [-0.000226, -0.000893, 2.100908], [2.968723, 2.969337, 2.108717], [1.489222, 1.490859, 4.197294], [4.446129, 1.48927, 4.197718], [1.490873, 4.447739, 4.198452], [4.44778, 4.44615, 4.198876], [5.937228, 0.000901, 6.295263], [2.968279, 2.967671, 6.287454], [-0.0, -0.0, -0.0], [2.9685, 2.9685, -0.0], [1e-06, 4e-06, 4.198085], [2.968501, 2.968504, 4.198085], [2.968516, 9e-06, 2.102624], [-2e-06, 2.968543, 2.102656], [2.968486, -0.0, 6.293546], [4e-06, 2.968466, 6.293514]]}}, {"material": "BaSnO₃", "is_an_ordered_model_of_an_alloy": false, "strains_along_the_cell_vectors_in_the_plane_percent": [1.63, 1.63], "principal_strains_in_the_plane_percent": [1.63, 1.63], "strain_along_the_growth_percent": -0.96, "mean_bonds_A": {"Sn–O": 2.081}, "mean_B_O_B_angles_degrees": {"in the plane": 180.0, "across the plane": 180.0}, "electronic_permittivity_r2scan": 4.44, "share_of_exact_exchange": 0.225, "orbitals_of_the_edges_r2scan": {"valence": {"O 2p": 0.999}, "conduction": {"O 2s": 0.259, "Sn 5s": 0.688, "Ba 5s": 0.006, "Ba 6s": 0.047}}, "gap_eV": {"r²SCAN": 1.272, "HSE06": 2.207, "dielectric-dependent hybrid": 2.67, "that hybrid with spin–orbit coupling": 2.673}, "structure_before_relaxing_A": {"symbols": ["O", "O", "O", "O", "O", "O", "O", "O", "O", "O", "O", "O", "Sn", "Sn", "Sn", "Sn", "Ba", "Ba", "Ba", "Ba"], "cell": [[5.937, 0.0, 0.0], [0.0, 5.937, 0.0], [0.0, 0.0, 8.182422]], "positions": [[1.335825, 1.632675, -0.204556], [4.304325, 1.335825, 0.204556], [1.632675, 4.601175, -0.204556], [4.601175, 4.304325, 0.204556], [0.296856, 0.0, 2.045606], [2.671644, 2.9685, 2.045606], [1.335825, 1.632675, 4.295768], [4.304325, 1.335825, 3.886655], [1.632675, 4.601175, 4.295768], [4.601175, 4.304325, 3.886655], [-0.296856, 0.0, 6.136817], [3.265356, 2.9685, 6.136817], [0.0, 0.0, 0.0], [2.9685, 2.9685, 0.0], [0.0, 0.0, 4.091211], [2.9685, 2.9685, 4.091211], [2.9685, 0.0, 2.045606], [0.0, 2.9685, 2.045606], [2.9685, 0.0, 6.136817], [0.0, 2.9685, 6.136817]]}, "structure_after_relaxing_A": {"symbols": ["O", "O", "O", "O", "O", "O", "O", "O", "O", "O", "O", "O", "Sn", "Sn", "Sn", "Sn", "Ba", "Ba", "Ba", "Ba"], "cell": [[5.937, 0.0, 0.0], [0.0, 5.937, 0.0], [0.0, 0.0, 8.182891]], "positions": [[1.484359, 1.484125, 8.182387], [4.452859, 1.484375, 0.000503], [1.484141, 4.452625, 8.182387], [4.452641, 4.452875, 0.000503], [0.000655, -0.000241, 2.045723], [2.967845, 2.968259, 2.045723], [1.484359, 1.484125, 4.091949], [4.452859, 1.484375, 4.090942], [1.484141, 4.452625, 4.091949], [4.452641, 4.452875, 4.090942], [5.936345, 0.000241, 6.137168], [2.969155, 2.968741, 6.137168], [-0.0, 0.0, 0.0], [2.9685, 2.9685, 0.0], [-0.0, 0.0, 4.091445], [2.9685, 2.9685, 4.091445], [2.968086, -5.4e-05, 2.045723], [0.000414, 2.968446, 2.045723], [2.968914, 5.4e-05, 6.137168], [-0.000414, 2.968554, 6.137168]]}}], "superlattice": {"thicknesses_A": {"BaSnO₃": 22.5, "BaZr₀.₇₅Hf₀.₂₅O₃": 27.3}, "atoms_held": [1, 3, 6, 8, 11, 14, 17, 20, 23, 26, 29, 31, 34, 36, 39, 42, 45, 48, 51, 53, 56, 59, 63, 66, 70, 73, 76, 79, 82, 85, 89, 92, 95, 98, 102, 105, 108, 111, 115, 118], "structure_before_relaxing_A": {"symbols": ["O", "O", "O", "O", "O", "O", "O", "O", "O", "O", "O", "O", "O", "O", "O", "O", "O", "O", "O", "O", "O", "O", "O", "O", "O", "O", "O", "O", "O", "O", "O", "O", "O", "Sn", "Sn", "Sn", "Sn", "Sn", "Sn", "Sn", "Sn", "Sn", "Sn", "Sn", "Ba", "Ba", "Ba", "Ba", "Ba", "Ba", "Ba", "Ba", "Ba", "Ba", "Ba", "O", "O", "O", "O", "O", "O", "O", "O", "O", "O", "O", "O", "O", "O", "O", "O", "O", "O", "O", "O", "O", "O", "O", "O", "O", "O", "O", "O", "O", "O", "O", "O", "O", "O", "O", "O", "O", "O", "O", "Zr", "Zr", "Zr", "Zr", "Zr", "Zr", "Zr", "Zr", "Zr", "Zr", "Hf", "Hf", "Hf", "Ba", "Ba", "Ba", "Ba", "Ba", "Ba", "Ba", "Ba", "Ba", "Ba", "Ba", "Ba", "Ba"], "cell": [[5.937, 0.0, 0.0], [0.0, 5.937, 0.0], [6e-06, 2.9e-05, 49.790503]], "positions": [[1.484366, 1.484154, 49.789999], [1.484359, 1.484125, 8.182387], [1.484359, 1.484125, 16.365278], [4.452859, 1.484375, 8.183394], [4.452859, 1.484375, 16.366285], [1.484147, 4.452654, 49.789999], [1.484141, 4.452625, 8.182387], [1.484141, 4.452625, 16.365278], [4.452641, 4.452875, 8.183394], [4.452641, 4.452875, 16.366285], [0.000655, 5.936759, 2.045723], [0.000655, 5.936759, 10.228614], [0.000655, 5.936759, 18.411505], [2.967845, 2.968259, 2.045723], [2.967845, 2.968259, 10.228614], [2.967845, 2.968259, 18.411505], [1.484359, 1.484125, 4.091949], [1.484359, 1.484125, 12.27484], [1.484359, 1.484125, 20.457731], [4.452859, 1.484375, 4.090942], [4.452859, 1.484375, 12.273833], [4.452859, 1.484375, 20.456724], [1.484141, 4.452625, 4.091949], [1.484141, 4.452625, 12.27484], [1.484141, 4.452625, 20.457731], [4.452641, 4.452875, 4.090942], [4.452641, 4.452875, 12.273833], [4.452641, 4.452875, 20.456724], [5.936345, 0.000241, 6.137168], [5.936345, 0.000241, 14.320059], [2.969155, 2.968741, 6.137168], [2.969155, 2.968741, 14.320059], [2.969155, 2.968741, 22.50295], [0.0, 0.0, 0.0], [5.937, 5.937, 8.182891], [5.937, 5.937, 16.365782], [2.9685, 2.9685, 8.182891], [2.9685, 2.9685, 16.365782], [0.0, 5.937, 4.091445], [5.937, 5.937, 12.274336], [5.937, 5.937, 20.457227], [2.9685, 2.9685, 4.091445], [2.9685, 2.9685, 12.274336], [2.9685, 2.9685, 20.457227], [2.968086, 5.936946, 2.045723], [2.968086, 5.936946, 10.228614], [2.968086, 5.936946, 18.411505], [0.000414, 2.968446, 2.045723], [0.000414, 2.968446, 10.228614], [0.000414, 2.968446, 18.411505], [2.968914, 5.4e-05, 6.137168], [2.968914, 5.4e-05, 14.320059], [5.936586, 2.968554, 6.137168], [5.936586, 2.968554, 14.320059], [5.936586, 2.968554, 22.50295], [1.486112, 1.482912, 24.602818], [1.486114, 1.482921, 32.998988], [1.486116, 1.48293, 41.395158], [4.454042, 1.486111, 24.60234], [4.454043, 1.48612, 32.99851], [4.454046, 1.486129, 41.39468], [4.454041, 1.486109, 0.000347], [1.48296, 4.450893, 24.601646], [1.482962, 4.450902, 32.997816], [1.482963, 4.450911, 41.393986], [4.450889, 4.454091, 24.601168], [4.45089, 4.4541, 32.997338], [4.450892, 4.454109, 41.393508], [4.450894, 4.454118, 49.789678], [5.936775, 5.936109, 26.702901], [5.936777, 5.936118, 35.099071], [5.936779, 5.936127, 43.495241], [2.968724, 2.969339, 26.71071], [2.968725, 2.969348, 35.10688], [2.968727, 2.969357, 43.50305], [1.489222, 1.490861, 28.799287], [1.489224, 1.49087, 37.195457], [1.489226, 1.490879, 45.591627], [4.44613, 1.489272, 28.799711], [4.446131, 1.489281, 37.195881], [4.446134, 1.48929, 45.592051], [1.490874, 4.447741, 28.800445], [1.490875, 4.44775, 37.196615], [1.490878, 4.447759, 45.592785], [4.44778, 4.446152, 28.800869], [4.447782, 4.446161, 37.197039], [4.447784, 4.44617, 45.593209], [0.000227, 0.000894, 22.501086], [0.000229, 0.000903, 30.897256], [0.000231, 0.000912, 39.293426], [0.000233, 0.000921, 47.689596], [2.96828, 2.967673, 30.889447], [2.968282, 2.967682, 39.285617], [2.968283, 2.967691, 47.681787], [5.937001, 5.937002, 24.601993], [5.937003, 5.937011, 32.998163], [5.937005, 5.93702, 41.394333], [2.9685, 2.968502, 24.601993], [2.968502, 2.968511, 32.998163], [2.968504, 2.96852, 41.394333], [2.9685, 2.9685, -0.0], [5.937002, 5.937006, 28.800078], [5.937004, 5.937015, 37.196248], [6e-06, 5.937024, 45.592418], [2.968502, 2.968506, 28.800078], [2.968503, 2.968515, 37.196248], [2.968505, 2.968524, 45.592418], [2.968516, 5.937011, 26.704617], [2.968519, 2e-05, 35.100787], [2.968521, 2.9e-05, 43.496957], [5.936999, 2.968545, 26.704649], [5.937001, 2.968554, 35.100819], [5.937003, 2.968563, 43.496989], [2.968484, 5.936993, 22.499369], [2.968486, 5.937002, 30.895539], [2.968489, 5.937011, 39.291709], [2.96849, 5.93702, 47.687879], [5e-06, 2.968468, 30.895507], [7e-06, 2.968477, 39.291677], [9e-06, 2.968486, 47.687847]]}, "structure_after_relaxing_A": {"symbols": ["O", "O", "O", "O", "O", "O", "O", "O", "O", "O", "O", "O", "O", "O", "O", "O", "O", "O", "O", "O", "O", "O", "O", "O", "O", "O", "O", "O", "O", "O", "O", "O", "O", "Sn", "Sn", "Sn", "Sn", "Sn", "Sn", "Sn", "Sn", "Sn", "Sn", "Sn", "Ba", "Ba", "Ba", "Ba", "Ba", "Ba", "Ba", "Ba", "Ba", "Ba", "Ba", "O", "O", "O", "O", "O", "O", "O", "O", "O", "O", "O", "O", "O", "O", "O", "O", "O", "O", "O", "O", "O", "O", "O", "O", "O", "O", "O", "O", "O", "O", "O", "O", "O", "O", "O", "O", "O", "O", "O", "Zr", "Zr", "Zr", "Zr", "Zr", "Zr", "Zr", "Zr", "Zr", "Zr", "Hf", "Hf", "Hf", "Ba", "Ba", "Ba", "Ba", "Ba", "Ba", "Ba", "Ba", "Ba", "Ba", "Ba", "Ba", "Ba"], "cell": [[5.937, 0.0, 0.0], [0.0, 5.937, 0.0], [6e-06, 2.9e-05, 49.790503]], "positions": [[1.475076, 1.477192, 49.754501], [1.484359, 1.484125, 8.182387], [1.484162, 1.484111, 16.366962], [4.452859, 1.484375, 8.183394], [4.452672, 1.484189, 16.36762], [1.47487, 4.462355, 49.754206], [1.484141, 4.452625, 8.182387], [1.484095, 4.452625, 16.366884], [4.452641, 4.452875, 8.183394], [4.452614, 4.452677, 16.36757], [-0.000241, 5.937854, 2.038759], [0.000655, 5.936759, 10.228614], [0.000183, 5.936513, 18.412344], [2.967636, 2.969592, 2.058857], [2.967845, 2.968259, 10.228614], [2.967717, 2.96822, 18.412968], [1.482474, 1.483422, 4.08683], [1.484359, 1.484125, 12.27484], [1.483843, 1.483617, 20.466467], [4.453796, 1.483383, 4.08626], [4.452859, 1.484375, 12.273833], [4.452256, 1.483479, 20.465987], [1.482535, 4.454714, 4.086948], [1.484141, 4.452625, 12.27484], [1.483969, 4.452014, 20.4667], [4.453817, 4.454682, 4.086361], [4.452641, 4.452875, 12.273833], [4.452432, 4.451849, 20.466222], [5.936304, 0.000223, 6.137277], [5.936345, 0.000241, 14.320059], [2.968971, 2.968652, 6.137375], [2.969155, 2.968741, 14.320059], [2.968346, 2.967132, 22.502157], [-0.000872, 0.001346, -0.03341], [5.937, 5.937, 8.182891], [5.93692, 5.936912, 16.366461], [2.9685, 2.9685, 8.182891], [2.968338, 2.968429, 16.366806], [5.936659, 5.937503, 4.087108], [5.937, 5.937, 12.274336], [5.93656, 5.936219, 20.459098], [2.968186, 2.969026, 4.094812], [2.9685, 2.9685, 12.274336], [2.968054, 2.96771, 20.460999], [2.967953, 5.937841, 2.054949], [2.968086, 5.936946, 10.228614], [2.968257, 5.936582, 18.412631], [-0.000461, 2.969273, 2.054956], [0.000414, 2.968446, 10.228614], [-0.00037, 2.968083, 18.412704], [2.968375, 0.000208, 6.138065], [2.968914, 5.4e-05, 14.320059], [5.936852, 2.968686, 6.138066], [5.936586, 2.968554, 14.320059], [5.93666, 2.967593, 22.494915], [1.485446, 1.482806, 24.613514], [1.486114, 1.482921, 32.998988], [1.484965, 1.483599, 41.395105], [4.453696, 1.484487, 24.613783], [4.454043, 1.48612, 32.99851], [4.453674, 1.48631, 41.394872], [4.460359, 1.477396, -0.035841], [1.483912, 4.451137, 24.613169], [1.482962, 4.450902, 32.997816], [1.482381, 4.45229, 41.393967], [4.452069, 4.452617, 24.613311], [4.45089, 4.4541, 32.997338], [4.450946, 4.454896, 41.393827], [4.460007, 4.462727, 49.754466], [5.937831, 5.936348, 26.697527], [5.936777, 5.936118, 35.099071], [5.935687, 5.937819, 43.50201], [2.969277, 2.968625, 26.708468], [2.968725, 2.969348, 35.10688], [2.967381, 2.970553, 43.499536], [1.489876, 1.4907, 28.798111], [1.489224, 1.49087, 37.195457], [1.488133, 1.492408, 45.587543], [4.446828, 1.48917, 28.798378], [4.446131, 1.489281, 37.195881], [4.445066, 1.491042, 45.587596], [1.491477, 4.447697, 28.798948], [1.490875, 4.44775, 37.196615], [1.489582, 4.449253, 45.5882], [4.448424, 4.446024, 28.799039], [4.447782, 4.446161, 37.197039], [4.446359, 4.447872, 45.588163], [-0.000615, -0.000945, 22.499011], [0.000663, 0.000749, 30.895263], [0.000231, 0.000912, 39.293426], [-0.001322, 0.002087, 47.695559], [2.968642, 2.967849, 30.888259], [2.968282, 2.967682, 39.285617], [2.967276, 2.969966, 47.673039], [5.937204, 5.936142, 24.603753], [5.937003, 5.937011, 32.998163], [-0.00054, 5.937735, 41.396297], [2.968726, 2.967721, 24.610051], [2.968502, 2.968511, 32.998163], [2.967914, 2.969194, 41.393242], [2.967653, 2.969792, -0.033404], [5.937687, 5.936953, 28.797957], [5.937004, 5.937015, 37.196248], [-0.001304, 5.938648, 45.597273], [2.969142, 2.968425, 28.799719], [2.968503, 2.968515, 37.196248], [2.967245, 2.970183, 45.584779], [2.96917, 5.936689, 26.699462], [2.968519, 5.93702, 35.100787], [2.967358, 0.001369, 43.499112], [5.937687, 2.968207, 26.699499], [5.937001, 2.968554, 35.100819], [5.935913, 2.969852, 43.499107], [2.968149, 5.936058, 22.495], [2.968816, 5.93701, 30.893497], [2.968489, 5.937011, 39.291709], [2.967378, 5.938603, 47.688466], [0.000326, 2.968531, 30.8935], [7e-06, 2.968477, 39.291677], [-0.001053, 2.969978, 47.688461]]}}, "run_times": ["r²SCAN relaxation of a strained layer in the DFT code, 4 runs (20 atoms): 36 to 55 s each on 16 vCPUs (AMD EPYC).", "r²SCAN bands and permittivity of a strained layer in the DFT code, 2 runs (20 atoms): 69 to 142 s each on 16 vCPUs (AMD EPYC).", "r²SCAN, HSE06, dielectric-dependent hybrid and spin–orbit levels of a strained layer in the DFT code, 2 runs (20 atoms): 103 to 202 s each on 16 vCPUs (AMD EPYC).", "r²SCAN relaxation of the superlattice (120 atoms): 178 s on 16 vCPUs (AMD EPYC)."]}